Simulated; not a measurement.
{"formula": "K2FeGeTe4", "space_group": "I-42m", "property": "magnetocrystalline anisotropy and orbital moments", "method": {"name": "r²SCAN with spin–orbit coupling, by second variation with a local stand-in for r²SCAN's exchange–correlation kernel in the spins' response", "program": "dft", "known_error": "On insulators with first-row d³ or high-spin d⁵ ions in our tests, it missed the measured anisotropy by up to 0.35 meV per magnetic atom."}, "notes": ["Orbital moments are means over a site's atoms, within atomic spheres, in second variation, and positive where parallel to the atom's spin.", "None of the insulators with first-row d³ or high-spin d⁵ ions that we set against measurement had a measured anisotropy over 0.3 meV per magnetic atom. Where the calculated one was larger, PBE and r²SCAN have differed by as much as a factor of two or three.", "The finest k-mesh has 864 points, with 269 empty bands and a smearing of 0.1 eV.", "The anisotropy is for 0 K, and includes the dipolar energy. We haven't tested the orbital moments against measurements.", "The remaining notes are on the crystal's structure and ground state.", "r²SCAN+rVV10 can choose the wrong magnetic order, or give one to a crystal that really has none."], "caution": "The crystal's structure or ground state is in some doubt; see the notes after the results.", "structure": {"cell": {"a": 8.484, "c": 7.026}, "sites": [["K", "4c", 0, 0.5, 0], ["Fe", "2a", 0, 0, 0], ["Ge", "2b", 0, 0, 0.5], ["Te", "8i", 0.1644, 0.1644, 0.2526]], "relaxed_in": "r²SCAN+rVV10", "starting_structure": "a calculated one from the Alexandria database"}, "values": {"anisotropy_constant_MJ_per_m3": -1.07, "anisotropy_energy_meV_per_magnetic_atom": -1.7, "easy_plane_at_right_angles_to": "c", "direction_is_clear_of_the_known_error": true, "spin_magnetisation_T": 0.18, "orbital_moments_μB": {"spins along c": {"Fe": 0.064}, "spins along [1 −1 0]": {"Fe": 0.098}}}, "ground_state": {"method": "r²SCAN+rVV10", "program": "dft", "energy_above_hull_meV_per_atom": 20, "magnetic_order": "ferromagnetic"}, "notes_on_the_results": {"notes": ["Spin–orbit coupling is added to the collinear state by second variation. In r²SCAN the spin moments within atomic spheres are Fe 3.43, Te 0.04 μB. Without spin–orbit coupling, and on a rough k-mesh, the gap is about 0.2 eV.", "The spins lie in the plane at right angles to c. Along c they cost 1.68 meV per magnetic atom more, so K = −1.07 MJ/m³, to within about 0.01 from the k-points and their smearing. Within the plane, [1 −1 0] is easier than [110] by 0.27 meV per magnetic atom. The order has less symmetry than the crystal, and these directions are for one of its domains.", "In meV per magnetic atom, the energy along [1 −1 0] less that along c is made of −1.69 from spin–orbit coupling in second variation and +0.00 from the dipolar fields of every atom's moment, an anion's too (without a sample's shape). Half the change in each element's spin–orbit energy is K +0.00, Fe −0.48, Ge +0.00, Te −1.18. That splits what two elements cause together equally between them, and would add up to the first part if second order were exact.", "The anisotropy field 2|K|/M would be 14.5 T, but no field, magnetic hardness or energy product is given as a value where μ₀M is under 0.2 T.", "The remaining notes are on the crystal's structure and ground state.", "A distortion to a lower symmetry shifts atoms by up to 0.02 Å, which is averaged out in the structure that is given.", "Calculated moments can open a gap as narrow as this crystal's in one that is really a metal, as r²SCAN's do in TaSe₂, though a real gap may also be wider."]}, "run_times": {"this_property": ["r²SCAN single point with force-theorem magnetic anisotropy, 3 runs (16 atoms, spin-polarised): from 3.6 min (32 k-points) to 24 min (108 k-points, 864-point k-mesh for the non-self-consistent bands) on 16 vCPUs (Intel Xeon), summing to 35 min.", "pymatgen, Ewald sums of magnetic dipoles: 1 s on 4 vCPUs (AMD EPYC).", "Together these used 9.4 vCPU-hours."]}}